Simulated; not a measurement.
{"formula": "SrCu4Au3O12", "space_group": "Im-3", "property": "relaxed structure and formation energy", "method": {"name": "r²SCAN", "program": "our DFT code", "known_error": "On oxides and halides in our tests, it missed measured formation enthalpies by 0.07 eV per atom and volumes by 1% on average. Its competing phases and elements may have used any of our builds. Put on one zero, their energies agreed within 0.13 meV per atom in nine of ten, but about one magnetic run in fifty ended in another state."}, "notes": ["A learned potential took the relaxation's first steps, and DFT finished it. No distortion of lower symmetry was looked for, except any that an order of spins or orbitals brings, so the crystal may be unstable against one.", "The values with spin–orbit coupling rest on a further run, with no atom moved and the spins started along c. All the others leave it out. In our tests on six compounds, our DFT code and VASP differed by 0.01 eV per atom on average in the coupling's effect on the formation energy.", "The hull is built from a list of measured and predicted phases of these elements, in the same method. Most of those were relaxed by a learned potential and then loosely by DFT, which in a few left the potential's cell as it was.", "In our tests the cohesive energies of 22 transition metals missed by 0.4 eV per atom on average, and a compound carries its elements' errors in proportion.", "The states at the Fermi level are averaged over about 0.1 eV.", "The formation energy is relative to fcc Sr (ferromagnetic in r²SCAN, unlike the real metal; the moments lower that metal by about 8 meV per Sr atom), fcc Cu, fcc Au and O₂ molecules.", "Our list of phases has no other structure of this formula, so none was compared.", "r²SCAN binds monovalent Cu in oxides too weakly against divalent Cu and the metal, by about 0.1 eV for each Cu atom in our test against measurement. So it makes Cu₂O unstable against CuO and Cu, though the real one is stable.", "Without a U, r²SCAN can turn an insulating oxide or halide with moments into a metal.", "r²SCAN can give a metal moments that are too large, or that the real one lacks, and can choose the wrong order."], "caution": "Some of these results are doubtful; see the notes after them.", "values": {"formation_energy_eV_per_atom": -0.708, "energy_above_hull_meV_per_atom": 61, "cohesive_energy_eV_per_atom": 3.79, "band_gap_eV": 0.0, "states_at_fermi_level_per_eV_per_atom": 0.45, "unenhanced_sommerfeld_coefficient_mJ_per_K2_per_mol_of_atoms": 1.05, "density_g_per_cm3": 8.87, "volume_Å3_per_atom": 10.52, "magnetic_order": "ferrimagnetic", "kind_of_order_is_decided_in_this_method": false, "net_moment_μB_per_formula_unit": 0.89, "formation_energy_with_spin_orbit_eV_per_atom": -0.727, "band_gap_with_spin_orbit_eV": 0.0, "states_at_fermi_level_with_spin_orbit_per_eV_per_atom": 0.52, "dimensions_of_bonding": 3, "is_polar": false, "nearest_neighbours_Å": {"Au–O": 1.99, "Cu–O": 1.99, "Sr–O": 2.65}, "neighbours": {"Sr": "12 O at 2.65 Å [SrO₁₂ icosahedron]", "Cu": "6 O at 1.99 Å [CuO₆ octahedron]", "Au": "8 O (4 at 1.99 and 4 at 2.81 Å) [AuO₄ square, angles 85 to 95°; 4 more O at 3.31 Å]", "O": "2 Cu at 1.99 Å, 2 Au at 1.99 and 2.81 Å and 1 Sr at 2.65 Å"}, "shortest_distances_of_other_pairs_Å": {"Sr–Cu": 3.25, "Cu–Au": 3.25, "Sr–Au": 3.75, "Cu–Cu": 3.75, "Au–Au": 3.75}, "lowest_mixture_of_other_formulas": [{"formula": "Cu3O4", "space_group": "P2_1/c", "share_of_atoms": 0.35, "formation_energy_eV_per_atom": -0.668, "structure_is_by_analogy": true}, {"formula": "SrAu2O4", "space_group": "I4_1/a", "share_of_atoms": 0.35, "formation_energy_eV_per_atom": -1.245, "structure_is_from": "the Materials Project"}, {"formula": "CuAuO2", "space_group": "R-3m", "share_of_atoms": 0.2, "formation_energy_eV_per_atom": -0.487, "structure_is_from": "the Materials Project"}, {"formula": "O2", "space_group": "C2/m", "share_of_atoms": 0.1, "formation_energy_eV_per_atom": -0.028, "structure_is_from": "the Materials Project"}], "energy_above_that_mixture_meV_per_atom": 61}, "structure": {"cell": {"a": 7.494}, "sites": [["Sr", "2a", 0, 0, 0], ["Cu", "8c", 0.25, 0.25, 0.25], ["Au", "6b", 0, 0.5, 0.5], ["O", "24g", 0, 0.1801, 0.3048]], "relaxed_in": "r²SCAN", "before_relaxation": {"source": "a calculated one from the Alexandria database", "space_group": "Im-3", "cell": {"a": 7.599}, "sites": [["Sr", "2a", 0, 0, 0], ["Cu", "8c", 0.25, 0.25, 0.25], ["Au", "6b", 0, 0.5, 0.5], ["O", "24g", 0, 0.1805, 0.3037]]}}, "notes_on_the_results": {"notes": ["Through its 12 O, Sr shares faces with 8 Cu, edges with 6 Au, and corners with 12 Au. Through its 6 O, Cu shares faces with 2 Sr, edges with 6 Au, and corners with 6 Cu (Cu–O–Cu 141°). Through its 8 O, Au shares edges with 2 Sr, 8 Cu and 4 Au, and corners with 4 Sr.", "The magnetic order is undecided, since the runs disagree on how the lowest states rank."]}, "run_times": {"relaxation_and_ground_state": ["The learned potential PET-MAD, first guess at the structure, which DFT may not use (20 atoms): 12 s on 4 vCPUs (AMD EPYC).", "Our DFT code, r²SCAN single point, 8 runs: from 9 s (20 atoms, 108 k-points, light settings) to 85 s (40 atoms, 32 k-points, spin-polarised, light settings) on 4 vCPUs (Intel Xeon), summing to 3.5 min.", "Our DFT code, r²SCAN single point, 10 runs (spin-polarised): from 14 s (20 atoms, 5×5×5 k-mesh, light settings) to 70 s (40 atoms, 250 k-points) on 16 vCPUs (Intel Xeon), summing to 5.6 min.", "Our DFT code, r²SCAN relaxation, 3 runs: from 10 s (20 atoms, 6×6×6 k-mesh, 6 steps) to 74 s (40 atoms, 5×5×5 k-mesh, spin-polarised, 5 steps) on 16 vCPUs (Intel Xeon), summing to 1.7 min.", "Our DFT code, r²SCAN single point with band energies, 3 runs (40 atoms, 250 k-points, spin-polarised): from 99 s (bands at 14 k-points) to 2.7 min (bands at 48 k-points) on 16 vCPUs (Intel Xeon), summing to 6.3 min.", "Our DFT code, r²SCAN single point with density of states (40 atoms, 54 k-points, 432-point k-mesh for the density of states, spin-polarised): 55 s on 16 vCPUs (Intel Xeon).", "Our DFT code, r²SCAN+SOC single point with density of states (40 atoms, 54 k-points, 432-point k-mesh for the density of states): 4.5 min on 16 vCPUs (Intel Xeon).", "Together these used 5.3 vCPU-hours."]}}